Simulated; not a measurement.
{"formula": "NaN3", "space_group": "R-3m", "property": "band gap under pressure", "method": {"name": "r²SCAN, from cells of slightly less and more volume with the shape and atoms relaxed, at 0 K", "program": "our DFT code", "known_error": "In our tests of r²SCAN on nine mostly stiff crystals without moments, the gap's dE/d ln V was on average 1.0 eV from the measured one and its dE/dP 7 meV per GPa, though a soft crystal's error per GPa can be many times that."}, "notes": ["The remaining notes are on the crystal's structure and ground state.", "r²SCAN makes azides too stable beside N₂. So an azide can seem stable though the real one would release energy by giving off N₂.", "The gap in r²SCAN is typically 20 to 30% too narrow, by our tests."], "caution": "Some of these results are doubtful; see the notes after them.", "structure": {"cell": {"a": 3.61, "c": 15.253}, "sites": [["Na", "3a", 0, 0, 0], ["N", "3b", 0, 0, 0.5], ["N", "6c", 0, 0, 0.4231]], "relaxed_in": "r²SCAN", "starting_structure": "a calculated one from the Materials Project"}, "values": {"gap_slope_with_pressure_meV_per_GPa": -51.1, "gap_slope_with_log_volume_eV": 1.32, "least_direct_gap_slope_with_log_volume_eV": 0.8, "hydrostatic_bulk_modulus_GPa": 25.8}, "measured": ["Measured on NaN3 (C2/m): bulk modulus 17.56 GPa (equation of state)."], "ground_state": {"method": "r²SCAN", "program": "our DFT code", "energy_above_hull_meV_per_atom": 0, "band_gap_eV": 4.48, "magnetic_order": "none"}, "repeats": [{"of": "a calculation under pressure", "report": ["This is VASP's calculation of the response to pressure, in r²SCAN, after the crystal was relaxed again.", "Under pressure: with 2% less and more volume (steps of 0.02 in ln V), and the shape and atoms relaxed, the pressure changes by +0.54 and −0.51 GPa, which is a bulk modulus of 26.3 GPa.", "The r²SCAN gap changes by −29 meV when squeezed and by +26 meV when stretched, so dE/d ln V is 1.36 eV and dE/dP is −52.0 meV per GPa.", "The least direct gap changes by −18 meV when squeezed and by +16 meV when stretched, so its dE/d ln V is 0.85 eV and its dE/dP is −32.4 meV per GPa.", "In our tests in r²SCAN, its moduli then differed from our DFT code's by 3 to 7%.", "To allow for noise, this repeat takes a kink 1.5 times as large as a first run would. It may leave a strained cell's shape less fully relaxed, and doesn't refine its search for the band edges."], "run_times": {"this_calculation": ["The learned potential PET-OMat, finite-difference Hessian to precondition DFT's relaxation, 4 runs (4 atoms): 9 to 12 s each on 4 vCPUs (AMD EPYC), summing to 41 s."]}}], "notes_on_the_results": {"notes": ["With 2% less and more volume (steps of 0.02 in ln V), and the shape and atoms relaxed, the pressure changes by +0.54 and −0.49 GPa, which is a bulk modulus of 25.8 GPa. Each 1% of volume changes a by 0.48% and c by 0.05%.", "The r²SCAN gap changes by −28 meV when squeezed and by +25 meV when stretched, so dE/d ln V is 1.32 eV and dE/dP is −51.1 meV per GPa.", "The least direct gap changes by −17 meV when squeezed and by +15 meV when stretched, so its dE/d ln V is 0.80 eV and its dE/dP is −31.2 meV per GPa.", "In this method a strain lowers the structure's energy, so it is mechanically unstable, and these results are for it with its symmetry kept.", "A slope of under 1 eV in the volume is within the method's error, so even its sign is unsure.", "The remaining notes are on the crystal's structure and ground state.", "The crystal's relaxation began in space group R3m with 4 atoms in the primitive cell, and ended within 0.03 Å of the higher symmetry of space group R-3m."]}, "run_times": {"this_property": ["Our DFT code, r²SCAN relaxation in a fixed cell, 5 runs (4 atoms, 700 k-points): from 6 s (1 step) to 10 s (4 steps) on 4 vCPUs (AMD EPYC), summing to 39 s.", "Our DFT code, r²SCAN single point with band energies, 3 runs (4 atoms, 196 k-points, bands at 52 k-points): 4 to 5 s each on 4 vCPUs (AMD EPYC), summing to 14 s.", "Together these used 3.5 vCPU-minutes."]}}